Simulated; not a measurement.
{"formula": "AlAs", "space_group": "P6_3mc", "property": "point defect", "of": {"defect": "Mg on Al's site"}, "method": {"name": "DD-RSH-CAM supercell at one k-point, with the atoms held where r²SCAN left them after a search in PBEsol, and corrected for its size", "program": "VASP 6.6.1, with our DFT code for the band gap and the permittivities, and pydefect 0.10.1 for the correction", "known_error": "Four deep acceptors' levels were 0.4 to 1.2 eV deeper than measured."}, "notes": ["Charges from +1 to −1 were calculated, in a supercell of 48 atoms whose images lie 10.4 Å apart. There, at one mean-value k-point, away from Γ, VASP relaxed eight defect structures with PBEsol, and then, with r²SCAN, the best at each charge that the defect held. A relaxation stops, often at its first step in the second functional, once it is predicted to gain under 4 meV more in the first or 8 meV in the second, and that gain is counted. One that runs out of steps may have up to 50 meV left. The size correction (after Kumagai and Oba) uses a static permittivity of 10.0 to 10.7 by axis.", "Only the nearest neighbours are listed, so longer bonds may be left out.", "A shallow level's depth isn't the hybrid's own, since the model takes its mass and permittivity from the study in r²SCAN.", "The remaining notes are on the crystal's structure and ground state.", "The gap in r²SCAN is typically 20 to 30% too narrow, by our tests."], "caution": "Some of these results are doubtful; see the notes after them.", "values": {"host_band_gap_eV": 2.54, "stable_charges": [0, -1], "transition_levels": [{"charges": "0/-1", "above_valence_band_eV": 0.09, "below_conduction_band_eV": 2.44, "kind": "shallow acceptor"}]}, "structure": {"cell": {"a": 4.007, "c": 6.586}, "sites": [["Al", "2b", "1/3", "2/3", 0], ["As", "2b", "1/3", "2/3", 0.3744]], "relaxed_in": "r²SCAN", "starting_structure": "a calculated one from the Alexandria database"}, "ground_state": {"method": "r²SCAN", "program": "our DFT code", "energy_above_hull_meV_per_atom": 6, "magnetic_order": "none"}, "notes_on_the_results": {"notes": ["VASP then ran DD-RSH-CAM on two of the defect's structures and on the perfect cell, with the atoms held. Those are the states that were stable in r²SCAN or might become so, and the hybrid hasn't tested any other charge. The valence-band top is the perfect cell's highest level, moved by r²SCAN's step from its k-point to the true top, and the gap of 2.5 eV is DD-RSH-CAM's by our DFT code. DD-RSH-CAM's share of exact exchange falls from 100% at short range to 12% at long range, which is the inverse of the crystal's electronic permittivity, and is half way between at 0.4 Å.", "As the Fermi level rises through the gap, the defect's charge goes from 0 to −1. (0/−1) is shallow: no deeper state of its hole was found, and a hydrogen-like model with a calculated band mass of 0.72 free-electron masses binds it by roughly 0.094 eV. No positive state was found to be stable in the gap.", "Counting from the valence-band top, the study from r²SCAN's energies, in HSE06's gap of 2.4 eV, has (0/−1) shallow, about 0.094 eV from the valence-band top by a hydrogen-like model.", "At a charge of −1, it has 4 As at 2.55 Å, where Al had 4 As at 2.46 Å.", "In DD-RSH-CAM some of the charge is in a band at a charge of 0, so that state is left out.", "These further numbers aren't settled. A state at a charge of 0 isn't counted, since some of the charge is in a band. If it is counted, then by DD-RSH-CAM's own states, at 0 and −1, (0/−1) lies 0.22 eV above the valence-band top. The energy of so spread a hole depends on the cell. At its one k-point, the perfect crystal's highest filled level lies 0.26 eV below the valence-band top, and the hole gains up to 0.22 eV by exchange with itself.", "The remaining notes are on the crystal's structure and ground state.", "The crystal lies 6 meV per atom above another structure of this formula, a measured one (COD 1540257) in space group F-43m."]}, "run_times": {"this_property": ["Our DFT code, r²SCAN DFPT permittivity and Born charges with their ground state (4 atoms, 196 k-points, 600-point k-mesh for the density and further k-points of its own for the field's response): 40 s on 4 vCPUs (AMD EPYC).", "Our DFT code, RPA@r²SCAN dielectric matrix at one q-point with its ground state (4 atoms, 2×2×2 k-mesh, 822 empty bands, 150 eV screening cutoff): 12 s on 4 vCPUs (Intel Xeon).", "Our DFT code, DD-RSH-CAM single point (4 atoms, 144 k-points): 12 s on 16 vCPUs (Intel Xeon).", "Our DFT code, DD-RSH-CAM's screened stand-in single point with band energies (4 atoms, 144 k-points, bands at 1 k-point): 15 s on 16 vCPUs (Intel Xeon).", "Our DFT code, r²SCAN single point (4 atoms, 144 k-points): 5 s on 4 vCPUs (Intel Xeon).", "Our DFT code, HSE06 single point with band energies (4 atoms, 144 k-points, bands at 1 k-point): 11 s on 16 vCPUs (Intel Xeon).", "Our DFT code, r²SCAN single point with band energies (4 atoms, 245 k-points, bands at 4 k-points): 6 s on 4 vCPUs (Intel Xeon).", "Our DFT code, r²SCAN DFPT Γ-point phonons, permittivity and Born charges with their ground state (4 atoms, 196 k-points, 600-point k-mesh for the density and further k-points of its own for the field's response): 38 s on 4 vCPUs (AMD EPYC).", "pydefect, finite-size charge corrections, 8 runs: 2 to 4 s each on 4 vCPUs, summing to 23 s.", "Its runs, timed or not, include those on the perfect crystal, and the semilocal search for the defect's structures."]}}